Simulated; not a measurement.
{"formula": "Na2MnInSe4", "space_group": "P2/m", "property": "relaxed structure and formation energy", "method": {"name": "r²SCAN", "program": "dft", "known_error": "On magnetic metals in our tests, it missed measured formation enthalpies by 0.08 eV per atom and volumes by 2% on average. Its competing phases and elements may have used any of our builds. Put on one zero, their energies agreed within 0.13 meV per atom in nine of ten, but about one magnetic run in fifty ended in another state."}, "notes": ["A learned potential took the relaxation's first steps, and DFT finished it. No distortion of lower symmetry was looked for, except any that an order of spins or orbitals brings, so the crystal may be unstable against one.", "The hull is built from a list of measured and predicted phases of these elements, in the same method. Most of those were relaxed by a learned potential and then loosely by DFT, which in a few left the potential's cell as it was.", "In our tests the cohesive energies of 22 transition metals missed by 0.4 eV per atom on average, and a compound carries its elements' errors in proportion.", "The states at the Fermi level are averaged over about 0.1 eV.", "A label such as Na1 counts that element's sites, in the structure's order.", "Our list of phases has no other structure of this formula, so none was compared.", "Without a U, r²SCAN can turn an insulating sulfide or selenide with moments into a metal, as r²SCAN did GaV₄S₈ in our tests, though most such metals had no gap in HSE06 either.", "r²SCAN can give a metal moments that are too large, or that the real one lacks, and can choose the wrong order."], "structure": {"cell": {"a": 6.721, "b": 3.921, "c": 7.283, "beta": 107.84}, "sites": [["Na", "1a", 0, 0, 0], ["Na", "1e", 0.5, 0.5, 0], ["Mn", "1f", 0, 0.5, 0.5], ["In", "1g", 0.5, 0, 0.5], ["Se", "2m", 0.2292, 0, 0.713], ["Se", "2n", 0.2468, 0.5, 0.2842]], "relaxed_in": "r²SCAN", "before_relaxation": {"source": "a calculated one from the Alexandria database", "space_group": "P2/m", "cell": {"a": 6.76, "b": 3.949, "c": 7.349, "beta": 107.87}, "sites": [["Na", "1a", 0, 0, 0], ["Na", "1e", 0.5, 0.5, 0], ["Mn", "1f", 0, 0.5, 0.5], ["In", "1g", 0.5, 0, 0.5], ["Se", "2m", 0.226, 0, 0.7106], ["Se", "2n", 0.2423, 0.5, 0.2868]]}}, "values": {"formation_energy_eV_per_atom": -0.993, "energy_above_hull_meV_per_atom": 17, "cohesive_energy_eV_per_atom": 3.23, "band_gap_eV": 0.0, "states_at_fermi_level_per_eV_per_atom": 0.22, "unenhanced_sommerfeld_coefficient_mJ_per_K2_per_mol_of_atoms": 0.52, "density_g_per_cm3": 4.83, "volume_Å3_per_atom": 22.84, "magnetic_order": "ferromagnetic", "kind_of_order_is_decided_in_this_method": true, "net_moment_μB_per_formula_unit": 4.0, "dimensions_of_bonding": 3, "is_polar": false, "nearest_neighbours_Å": {"Mn–Se": 2.61, "In–Se": 2.73, "Na–Se": 2.95}, "neighbours": {"Na1": "6 Se (2 at 2.95 and 4 at 2.96 Å) [NaSe₆ octahedron, angles 79 to 101°]", "Na2": "6 Se (4 at 3.03 and 2 at 3.06 Å) [NaSe₆ octahedron, angles 81 to 99°]", "Mn": "6 Se (2 at 2.61 and 4 at 2.68 Å) [MnSe₆ octahedron, angles 86 to 94°]", "In": "6 Se (2 at 2.73 and 4 at 2.75 Å) [InSe₆ octahedron, angles 85 to 95°]", "Se1": "2 Mn at 2.68 Å, 1 In at 2.73 Å and 3 Na (1 at 2.95 and 2 at 3.03 Å)", "Se2": "1 Mn at 2.61 Å, 2 In at 2.75 Å and 3 Na (2 at 2.96 and 1 at 3.06 Å)"}, "shortest_distances_of_other_pairs_Å": {"Na–Na": 3.89, "Mn–In": 3.89, "Mn–Mn": 3.92, "In–In": 3.92}, "lowest_mixture_of_other_formulas": [{"formula": "NaInSe2", "space_group": "R-3m", "share_of_atoms": 0.5, "formation_energy_eV_per_atom": -1.011, "structure_is_from": "the Materials Project"}, {"formula": "NaMnSe2", "space_group": "R-3m", "share_of_atoms": 0.5, "formation_energy_eV_per_atom": -1.007, "structure_is_by_analogy": true}], "energy_above_that_mixture_meV_per_atom": 17}, "notes_on_the_results": {"notes": ["Through its 6 Se, Na1 shares edges with 6 Na, 4 Mn and 2 In, and corners with 6 In. Through its 6 Se, Na2 shares edges with 6 Na, 2 Mn and 4 In, and corners with 6 Mn. Through its 6 Se, Mn shares edges with 6 Na, 2 Mn and 4 In, and corners with 6 Na. Through its 6 Se, In shares edges with 6 Na, 4 Mn and 2 In, and corners with 6 Na.", "The formation energy is relative to bcc Na, antiferromagnetic δ-Mn (lower in r²SCAN than its usual form), tetragonal In and trigonal Se.", "Its electrons could fill whole bands, but these overlap the next by at least 0.70 eV."]}, "run_times": {"relaxation_and_ground_state": ["The learned potential PET-OMat, first guess at the structure, which DFT may not use (8 atoms): 10 s on 4 vCPUs (AMD EPYC).", "r²SCAN single point, 5 runs (8 atoms, spin-polarised): from 21 s (54 k-points) to 40 s (200 k-points, light settings) on 4 vCPUs (Intel Xeon), summing to 2.9 min.", "r²SCAN single point, 15 runs (spin-polarised): from 4 s (8 atoms, 210 k-points, light settings) to 85 s (32 atoms, 140 k-points) on 16 vCPUs, summing to 5.1 min.", "r²SCAN relaxation, 2 runs (spin-polarised): 18 s (8 atoms, 210 k-points, 5 steps) and 44 s (16 atoms, 120 k-points, 4 steps) on 16 vCPUs (Intel Xeon).", "r²SCAN single point with band energies, 4 runs (8 atoms, 560 k-points, spin-polarised): from 10 s (bands at 15 k-points) to 27 s (bands at 343 k-points) on 16 vCPUs, summing to 86 s.", "Together these used 2.2 vCPU-hours."]}}